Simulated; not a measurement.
{"formula": "La3S4", "space_group": "I-43d", "property": "the elastic constants, and the bulk, shear and Young's moduli, in a hybrid", "method": {"name": "small strains in a hybrid, starting from the crystal as relaxed in HSEsol", "program": "dft", "run_in": "HSEsol", "as_run": ["The DFT code strained the relaxed crystal in HSEsol. Its stresses are corrected for a coarse k-mesh by runs of r²SCAN. r²SCAN has next to no gap there, so a second coarse mesh checks that correction."], "in_general": "The crystal is strained slightly along each independent direction, in the hybrid that relaxed it and its own magnetic order. Each cell's atoms are relaxed on a coarse k-mesh, and r²SCAN's change of stress on a fine one corrects for that, except in a magnetic or correlated insulator, or where a strain nearly closes r²SCAN's gap. The moduli are Hill's means at 0 K. The DFT code relaxes the crystal and each strained cell's atoms, and gives the stresses. Our own scripts combine them and fit the constants.", "caveats": ["Those differ slightly, which adds to the error of any difference between the runs, and can by itself fail a check."]}, "caution": "Some of these results are doubtful; see the notes after them.", "structure": {"cell": {"a": 8.629}, "sites": [["La", "12a", 0.375, 0, 0.25], ["S", "16c", 0.0754, 0.0754, 0.0754]], "relaxed_in": "HSEsol", "starting_structure": "a measured one from the Crystallography Open Database"}, "values": {"bulk_modulus_in_GPa": 91, "shear_modulus_in_GPa": 32, "Young's_modulus_in_GPa": 85}, "notes_on_the_results": {"notes": ["The DFT code strained the relaxed crystal in HSEsol. Its stresses are corrected for a coarse k-mesh by runs of r²SCAN. r²SCAN has next to no gap there, so a second coarse mesh checks that correction.", "Elastic constants in GPa (atoms relaxed under strains of about 2%): C₁₁ = 128, C₁₂ = 72.0, C₄₄ = 34.3.", "A polycrystal, by Hill's mean: bulk modulus 90.7 GPa, shear modulus 31.6 GPa, Young's modulus 84.9 GPa, Poisson's ratio 0.34.", "A strain moves atoms by up to 0.08 Å, so a constant may depend on the strain's size.", "With 64 k-points on the coarse mesh in place of 32, the bulk and shear moduli are 90.7 and 31.9 GPa, and single strains' stiffnesses move by up to 2%.", "Held at HSEsol's lattice and not its own, and with its atoms relaxed, r²SCAN gives a bulk modulus of 96.9 GPa and a shear modulus of 38.5 GPa."], "on_the_method": {"caveats": ["With 64 k-points on the coarse mesh in place of 32, the bulk and shear moduli are 90.7 and 31.9 GPa, and single strains' stiffnesses move by up to 2%."]}}, "run_times": {"this_calculation": ["r²SCAN relaxation in a fixed cell for the elastic constants, 3 runs (14 atoms, 8×8×8 k-mesh): from 15 s (3 steps) to 99 s (7 steps) on 16 vCPUs (AMD EPYC), summing to 3.0 min.", "HSEsol relaxation in a fixed cell for the elastic constants, 2 runs (14 atoms, 32 k-points, 6 steps): 4.0 to 4.1 min each on 16 vCPUs (AMD EPYC).", "r²SCAN single point for the elastic constants, 4 runs (14 atoms): from 12 s (32 k-points) to 17 s (4×4×4 k-mesh) on 4 vCPUs (Intel Xeon), summing to 59 s.", "r²SCAN single point for the elastic constants, 2 runs (14 atoms, 8×8×8 k-mesh): 13 to 14 s each on 16 vCPUs (AMD EPYC).", "HSEsol single point for the elastic constants, 2 runs (14 atoms, 4×4×4 k-mesh): 1.7 to 1.8 min each on 16 vCPUs (AMD EPYC).", "Together these used 4.1 vCPU-hours."]}}